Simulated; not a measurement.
{"formula": "Ti2Mn3Ge", "space_group": "P6_3/mmc", "property": "plasma frequency and Fermi velocity", "method": {"name": "r²SCAN", "program": "The DFT code and BoltzTraP2 26.3.1", "known_error": "In our tests on 28 metals, its plasma frequencies missed the measured ones by 13% in the median and were mostly too high, most of all in the magnets Fe and FeSn, at 1.7 and 2.6 times the measured."}, "notes": ["BoltzTraP2 interpolated the bands from 1412 irreducible k-points. The sums over the Fermi surface are at 300 K, without spin–orbit coupling. The plasma frequency is Drude's, unscreened. All electrons are taken to have one mean free path λ, which isn't calculated. Correlations that make electrons heavier are left out.", "These are the figures of the magnetic order that is given, and can change much with that order.", "The remaining notes are on the crystal's structure and ground state.", "r²SCAN can give a metal moments that are too large, or that the real one lacks, and can choose the wrong order."], "caution": "The crystal's structure or ground state is in some doubt; see the notes after the results.", "structure": {"cell": {"a": 4.918, "c": 8.116}, "sites": [["Ti", "4f", "1/3", "2/3", 0.0634], ["Mn", "6h", 0.8271, 0.6542, 0.25], ["Ge", "2a", 0, 0, 0]], "relaxed_in": "r²SCAN", "starting_structure": "a calculated one from the Alexandria database"}, "values": {"plasma_frequency_eV": 2.22, "rms_fermi_velocity_1e5_m_per_s": 2.16, "resistivity_times_mean_free_path_1e-16_ohm_m2": 23.0, "lowest_plasma_frequency_eV": 1.91, "highest_plasma_frequency_eV": 2.73, "resistivity_times_mean_free_path_along_best_axis_1e-16_ohm_m2": 15.7, "resistivity_times_mean_free_path_along_worst_axis_1e-16_ohm_m2": 29.9, "spin_polarisation_of_current_percent": 44}, "ground_state": {"method": "r²SCAN", "program": "dft", "energy_above_hull_meV_per_atom": 59, "magnetic_order": "ferrimagnetic", "kind_of_order_is_decided_in_this_method": false}, "notes_on_the_results": {"notes": ["The plasma frequency is 1.91 eV in the ab plane and 2.73 along c, with a root mean square of 2.22.", "The resistivity times λ is 29.9 × 10⁻¹⁶ Ω m² in the ab plane and 15.7 along c, with a harmonic mean of 23.0.", "The mean plasma frequency is 1.88 eV for the majority spin and 1.18 eV for the minority spin, which add in squares. In these sums the two spins have 0.38 and 0.19 states per eV and atom, with root-mean-square velocities of 2.25 and 1.98 × 10⁵ m/s. With one relaxation time, the current's spin polarisation is 44%, in favour of the majority spin.", "The remaining notes are on the crystal's structure and ground state.", "The magnetic order is undecided, since the runs disagree on how the lowest states rank.", "In its magnetic order, a distortion strains the crystal by up to 2.0% and shifts atoms by up to 0.04 Å, which is averaged out in the structure that is given."]}, "run_times": {"this_property": ["r²SCAN single point with band energies, 9 runs (12 atoms, 480 k-points, spin-polarised): from 26 s (bands at 93 k-points) to 66 s (bands at 545 k-points) on 16 vCPUs (AMD EPYC), summing to 7.2 min.", "BoltzTraP2, band interpolation and Boltzmann transport, 4 runs (12 atoms, 18 bands): from 7 s (93 irreducible k-points) to 15 s (1,412 irreducible k-points) on 4 vCPUs (AMD EPYC), summing to 36 s.", "Together these used 2.0 vCPU-hours."]}}